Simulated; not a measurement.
{"formula": "Zn2Fe(PO4)2·4H2O", "space_group": "P2_1/c", "property": "surface energy and band edges", "of": {"face": "(1 0 -1)", "termination": "H, with half a plane of H at 0.20 Å and H at 0.78 Å beneath it as cut"}, "method": {"name": "r²SCAN+U (U = 2.5 eV on Fe) on a slab", "program": "dft", "known_error": "Magnets with a gap are untested, and on ten faces of other crystals ionisation energies were on average 0.8 eV too low in r²SCAN and 0.4 eV off in HSE06, and up to 1.7 and 1.1 too low. No slab in those tests had a U."}, "notes": ["The slab was started in the crystal's magnetic order, and no other was tried at the face.", "The band edges are the crystal's own, and leave out the face's states in the gap.", "The moments are sizes, for each element's outermost atoms, however deep those lie. Each is within a sphere whose radius is about 0.4 of its atom's shortest bond, so a change in that bond at the face changes the value by that alone.", "The cut isn't flat, but goes round some atoms.", "The cut breaks 3.8 Zn–O (1.98 Å) bonds per nm², besides 7.6 H···O (1.75 to 1.84 Å) hydrogen bonds, for the two new faces together.", "In the slab's middle, the orbitals that have a U started from the crystal's own filling. Near its faces they went on from a thinner slab's, which had started from that too. The free atoms were slightly shaken. The outer ions' other fillings weren't searched, and one may lie lower.", "The slab is bare and stoichiometric. A learned potential (PET-OMat) chose its cut and starting positions, from which r²SCAN+U relaxed it, with its middle held. A reconstruction may have been missed.", "The remaining notes are on the crystal's structure and ground state.", "In our tests on oxides, the gap in r²SCAN with a U missed measured ones by 0.5 eV on average, and was about as often too wide as too narrow.", "r²SCAN+U can choose the wrong magnetic order, or give one to a crystal that really has none."], "caution": "Some of these results are doubtful; see the notes after them.", "structure": {"cell": {"a": 10.266, "b": 5.076, "c": 10.583, "beta": 120.8}, "sites": [["Zn", "4e", 0.5019, 0.1868, 0.1469], ["Fe", "2a", 0, 0, 0], ["H", "4e", 0.0481, 0.2077, 0.2986], ["H", "4e", 0.0593, 0.5444, 0.1632], ["H", "4e", 0.169, 0.6053, 0.9827], ["H", "4e", 0.2401, 0.6277, 0.468], ["P", "4e", 0.3105, 0.2077, 0.3106], ["O", "4e", 0.0164, 0.1872, 0.371], ["O", "4e", 0.1422, 0.2358, 0.1907], ["O", "4e", 0.185, 0.7104, 0.5107], ["O", "4e", 0.3378, 0.1328, 0.9459], ["O", "4e", 0.351, 0.5802, 0.8479], ["O", "4e", 0.4145, 0.1609, 0.759]], "relaxed_in": "r²SCAN+U (U = 2.5 eV on Fe)", "starting_structure": "a calculated one from the Materials Project", "slab": {"atoms": 150, "thickness_A": 27.2, "surface_cell": {"a": 5.08, "b": 10.3, "gamma": 90.0}}}, "values": {"surface_energy_J_per_m2": 0.38, "ionisation_energy_eV": 5.62, "electron_affinity_eV": 2.58, "gap_at_face_eV": 2.76, "filled_surface_states_above_valence_top_eV": 0.27, "tensile_surface_stress_averaged_over_directions_N_per_m": 0.1, "outer_atoms_move_out_from_slab_middle_A": {"H": -0.95}, "moment_within_spheres_of_topmost_atoms_μB": {"Fe": 3.5}, "their_moment_within_spheres_in_the_crystal_μB": {"Fe": 3.53}}, "ground_state": {"method": "r²SCAN+U", "program": "dft", "energy_above_hull_meV_per_atom": 4, "magnetic_order": "ferromagnetic", "kind_of_order_is_decided_in_this_method": false}, "notes_on_the_results": {"notes": ["Relaxing moves H atoms by up to 1.5 Å, so the values are of a face that has rearranged, and may no longer end as it was cut.", "A calculation of the band edges in HSE06 failed.", "The remaining notes are on the crystal's structure and ground state.", "The magnetic order is undecided, since the lowest states are too close to rank with confidence."]}, "run_times": {"this_property": ["The learned potential PET-OMat, first guess at the structure, which DFT may not use (50 atoms): 15 s on 4 vCPUs (Intel Xeon).", "The learned potential PET-OMat, screening and relaxations of candidate slabs, 5 runs: from 10 s (at most 96 atoms) to 36 min (at most 200 atoms, 13 faces) on 16 vCPUs, summing to 55 min.", "r²SCAN+U relaxation in a fixed cell, 9 runs (spin-polarised): from 82 s (50 atoms, 24 k-points, 6 steps) to 26 min (300 atoms, 4 k-points, cell with vacuum, 7 steps) on 16 vCPUs, summing to 71 min.", "r²SCAN+U single point, 12 runs (spin-polarised): from 20 s (50 atoms, 24 k-points) to 15 min (300 atoms, 4 k-points, cell with vacuum) on 16 vCPUs (Intel Xeon), summing to 39 min.", "r²SCAN+U single point with band energies, 5 runs (spin-polarised): from 21 s (50 atoms, 16 k-points, bands at 1 k-point) to 20 min (300 atoms, 4 k-points, bands at 14 k-points, cell with vacuum) on 16 vCPUs (Intel Xeon), summing to 36 min.", "HSE06 single point with band energies (50 atoms, 12 k-points, bands at 1 k-point, spin-polarised): 1.9 min on 16 vCPUs (Intel Xeon).", "HSE06 single point, unfinished, 2 runs (100 atoms, 6 k-points, spin-polarised, cell with vacuum): 15 to 20 h each on 16 vCPUs (Intel Xeon).", "HSE06 single point (200 atoms, 3 k-points, spin-polarised, cell with vacuum): 5.7 h on 32 vCPUs (AMD EPYC).", "Together these used 797 vCPU-hours.", "These runs were for 3 cuts of its faces together."]}}